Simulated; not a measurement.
{"formula": "USi2", "space_group": "P6/mmm", "property": "optical response and colour of a metal", "method": {"name": "r²SCAN", "program": "dft", "known_error": "In our tests on 21 metals, its reflectance near 633 nm missed the measured one by 4 percentage points in the median, but by 19 to 28 in copper, TiN and AuAl₂, and in an earlier test by 38 in VN."}, "notes": ["The spectrum is that of independent particles, without local fields or spin–orbit coupling. The free electrons' damping isn't calculated, but taken as 0.1 eV. The transitions between bands are smeared by 0.1 eV, and their lifetimes, which would smooth peaks and dips, are left out.", "A reflectance is a flat surface's at normal incidence, and the colour is that of its mirror reflection in daylight. They and ε are means over polarisations. The film is free-standing and has that mean ε, and the sunlight is AM1.5G. The sphere is far smaller than the wavelength, and a value for a range is a mean over photon energy.", "These are the figures of the magnetic order that is given, and can change much with that order. The plasma energy and colour can be far off if the moments are false. Correlation, which makes the electrons of a narrow f band heavier, is left out, so the real plasma energies are probably lower. Its magnetic order, with its orbitals, has less symmetry than the structure, and so adds to any difference between polarisations. Domains, or warmth, would average that part out. r²SCAN misplaces the f levels of uranium, so the transitions from or to them are unreliable.", "The lowest plasmon is taken as the first energy at which ε₁ rises through zero with an ε₂ under 2, or under 5 if that zero is sharp. The strongest peak of energy loss can lie far higher. Over 8 eV ε₁ often grazes zero, so the plasmon can be many eV wide, and another zero could have counted. Its energy hasn't been tested against measurement.", "The remaining notes are on the crystal's structure and ground state.", "A partly filled 5f shell has several states in r²SCAN, and a calculation can end in one that is up to 0.1 eV per atom above the lowest, with another gap and another ranking of the magnetic orders. In our tests, r²SCAN's volumes for metals with moments on uranium ran from 4% too small to 7% too large.", "DFT can miss strong correlation in the 5f bands of uranium, so the real states at the Fermi level may be quite different.", "r²SCAN can give a metal moments that are too large, or that the real one lacks, and can choose the wrong order."], "caution": "The crystal's structure or ground state is in some doubt; see the notes after the results.", "structure": {"cell": {"a": 4.017, "c": 3.986}, "sites": [["U", "1a", 0, 0, 0], ["Si", "2d", "1/3", "2/3", 0.5]], "relaxed_in": "r²SCAN", "starting_structure": "a measured one from the Crystallography Open Database"}, "values": {"unscreened_plasma_energy_of_free_electrons_eV": 2.91, "polarisation_of_plasmon_and_onset": "across c", "lowest_plasmon_eV": 16.67, "interband_onset_eV": null, "reflectance_percent": {"450 nm": 49, "550 nm": 54, "633 nm": 57, "650 nm": 58}, "permittivity_at_633_nm": {"ε1": -3.1, "ε2": 22}, "interband_ε2": {"0.5 eV": 83, "0.75 eV": 61, "1 eV": 50, "1.25 eV": 37, "1.5 eV": 31, "2 eV": 22, "3 eV": 15, "5 eV": 14}, "plasmonic_quality_−ε1/ε2_at_633_nm": 0.14, "colour_CIELAB": {"L*": 79, "a*": 0, "b*": 4, "C*": 4}, "sunlight_absorbed_by_an_opaque_piece_percent": 40, "daylight_through_a_10_nm_film_percent": 23, "width_of_hyperbolic_range_eV": null, "absorption_of_a_small_sphere_in_water_um2_per_um3": {"400 to 700 nm": 14, "700 to 1350 nm": 4.4}, "mean_interband_ε2_from_800_to_2500_nm": 50}, "ground_state": {"method": "r²SCAN", "program": "dft", "energy_above_hull_meV_per_atom": 0, "magnetic_order": "antiferromagnetic"}, "notes_on_the_results": {"notes": ["The free electrons' plasma energy is 2.91 eV (3.3 across c and 2.0 along c). The plasmon is given for light polarised across c, where the crystal conducts best. That polarisation's ε₁ first rises through zero at 3.46 eV, but with an ε₂ of 12 that is too damped to count as a plasmon. The lowest zero that is sharp, or has little loss, is the plasmon at 16.67 eV.", "For light polarised across c, the ε₂ of the transitions between bands is already over 1 at 0.3 eV, the lowest energy that is looked at, so no onset is given. A clear window, in which it stays under 1 just above the plasmon, is looked for only where the plasmon lies under 5 eV.", "At 633 nm, by axis, ε is −6.1 + 26i across c and 2.8 + 16i along c. Depending on the polarisation, it reflects 62% across c and 47% along c, a contrast of 16 points by the unrounded values.", "The absorption of a small sphere of it in water has no strong, clear peak between 0.5 and 5 eV, but rises to 39 μm² per μm³ by 5 eV. The sphere's plasmon needs ε₁ near −3.5 and a small ε₂.", "From 1.44 eV to 3.51 eV, ε₁ is negative for one polarisation and positive for another, and that is the widest of several such stretches. But to count as hyperbolic it has to be larger in size than ε₂ in both, and no such range is 0.05 eV wide. Within that stretch it comes nearest at 2.40 eV, where ε is −6.3 + 19i across c and 7.4 + 13i along c.", "The order of its spins splits polarisations that the structure makes alike, so its contrast between polarisations and any hyperbolic range may owe something to that order, and aren't given as values.", "The remaining notes are on the crystal's structure and ground state.", "The ground state's moments on uranium are the spins alone, without the orbital moments that spin–orbit coupling brings. The real moments on uranium, and their order, may be quite different, and in many such metals they vanish.", "In its magnetic order, a distortion strains the crystal by up to 0.4%, which is averaged out in the structure that is given."]}, "run_times": {"this_property": ["r²SCAN single point with independent-particle optics (12 atoms, 2,000 k-points, 113 empty bands, spin-polarised): 1.7 h on 16 vCPUs (AMD EPYC)."]}}